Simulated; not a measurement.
{"material": "HfO2 with La on 6.25% of the cation sites and compensating vacancies on 1.56% of the O sites, stress-free", "series": ["Fluorite oxides with 2 La on cation sites and 1 anion vacancy, in a cell of 32 formula units, stress-free: the host changes", "HfO2 with 2 X on cation sites and 1 anion vacancy, in a cell of 32 formula units, stress-free: the element X changes", "HfO2 with 2n La on cation sites and n anion vacancies, in a cell of 32 formula units, stress-free: the number n changes", "HfO2 with 2 La on cation sites and 1 anion vacancy, in a cell of 32 formula units, stress-free: the dopants' arrangement changes"], "method": "Plane-wave PAW DFT in our DFT code, with static nuclei, in a neutral periodic cell of 32 formula units, Hf30La2O63. Structures were searched with the learned potential PET-MAD, which also proposed the steps, and relaxed on r²SCAN+rVV10's forces at the k-point (¼, ¼, ¼). Values in r²SCAN, PBEsol and LDA are each relaxed again in that functional, on its own lattice, and HSE06's are single points on the r²SCAN+rVV10 structures. Energies, gaps and charges are taken on four k-points that include Γ, after a search for lower electronic states, which also tries spin in the main method, and in the others if the gap is narrow. A gap is between the last filled and the first empty level there, a defect's included. The smooth cutoff is centred at 570 eV, or 510 eV in HSE06. The cell's edges are free and its angles held. The polar phase's long axis is a, its polar and spacer layers alternate along b, and its polar axis is c. Space groups are those of the pure oxides. The starting state was tested for a plateau by relaxing its atoms further, towards 0.001 eV/Å, and then its cell if they moved, and any fall of over 0.5 meV per formula unit was kept. The reversed states and any minimum on a route weren't tested so. The cations are in one fixed quasi-random arrangement. VASP 6.6.1 repeated the r²SCAN+rVV10 points at (¼, ¼, ¼) and 600 eV. Coordinations are Hoppe's effective ones, with their weighted bond lengths. The dopants' and vacancies' sites aren't searched again in the reversed state, so it can differ in energy. Uniform reversal is a climbing elastic band on which the rows of anions along c are held in step, as is the ions' net shift along a and b. The atoms are otherwise free. A barrier is its top over the starting state. That top wasn't tested for a second unstable direction, so a lower way may lie beside it. The polarisation is half the charge that a reversal moves along c, by Berry phases. Those phases, and the images' and the reversed state's energies, are at (¼, ¼, ¼). The steepest slope is the field along c at which the band's own path would run downhill throughout. Nothing is relaxed in a field, so it only estimates the intrinsic coercive field. Real films switch by nuclei and moving walls, at lower fields. The free path holds no atoms, and its barrier depends on the cell's size. It was searched with PET-MAD, on which its way between the saddles rests. The other methods have only the saddle that is highest in the main one.", "known_errors": ["The checks against measurements give mean differences, for r²SCAN+rVV10 unless another method is named. Our marks were set beforehand. A value's is in brackets, and changes between compositions or stresses have to be within 50% of their size, with 80% going the right way.", "The polarisation by the tetragonal route, against spontaneous ones inferred from Y-doped HfO2 films: 12% off on 3 values (mark 20%). This met our marks.", "That polarisation, against √3 times the remanent one of (111) HfO2 films with Ce, Y or Zr: 2.1 times as large on 5 values (mark 20%); the changes are 46% off; 2 of 2 go the right way. This missed our marks. A remanent value counts only the part of a film that is polar and switches.", "The steepest slope of a uniform reversal's energy against its polarisation, on the route where it's least, against the coercive fields along c of (111) HfO2 films with Ce, Y or Zr: 7.7 times as large on 5 values (mark 50%). This missed our marks. Films switch by nuclei and moving walls.", "Barriers have no measured values. Other dopants weren't checked, nor the effects of vacancies or strain.", "VASP's r²SCAN+rVV10 differs by 4% on 22 barriers (of 74 meV per formula unit on average).", "In undoped crystals, on 24 barriers (of 106 meV per formula unit on average), the differences from the RPA are 5% for r²SCAN+rVV10, 7% for r²SCAN, 5% for PBEsol, 9% for LDA and 12% for HSE06.", "The free path is searched twice, the second time harder, and the lower sound one is kept. ", "Our DFT code warns that the Berry phases' mesh is coarse, but 2×2×4 k-points changed 15 polarisations by 0.3% at most.", "Another quasi-random arrangement of the dopants changed 48 uniform barriers by 11% on average, and 37 meV per formula unit at most."], "starting_state": {"r²SCAN+rVV10": {"a_b_c_A": [5.263, 5.043, 5.09], "volume_per_cation_site_A3": 33.78, "by_element": {"La": {"coordination": 6.5, "bond_A": 2.388, "bader_charge_e": 2.14}, "Hf": {"coordination": 6.6, "bond_A": 2.13, "bader_charge_e": 2.73}, "O": {"coordination": 3.3, "bond_A": 2.134, "bader_charge_e": -1.36}}, "mean_anion_shifts_from_fluorite_A": {"tetragonal_along_a": 0.349, "polar_along_c": 0.277, "antipolar_along_c": 0.28}}, "gap_eV": {"r²SCAN+rVV10": 3.98, "HSE06": 5.05}}, "uniform_reversal": {"by the tetragonal structure": {"motion": "The threefold oxygens go back through their fluorite sites, and the same layers end polar.", "barrier_meV_per_formula_unit": {"r²SCAN+rVV10": 71.4, "r²SCAN": 68.2, "PBEsol": 63.0, "LDA": 63.7, "HSE06": 62.1, "r²SCAN+rVV10 in VASP": 74.1}, "polarisation_uC_per_cm2": {"r²SCAN+rVV10": 47.8, "r²SCAN": 46.0, "PBEsol": 48.0, "LDA": 50.2}, "steepest_slope_as_a_field_there_and_back_MV_per_cm": {"r²SCAN+rVV10": [20.1, 10.7], "r²SCAN": [19.1, 10.2], "PBEsol": [18.8, 11.4], "LDA": [20.5, 12.7]}, "reversed_state's_energy_meV_per_formula_unit": {"r²SCAN+rVV10": 47.9, "r²SCAN": 46.0, "PBEsol": 41.4, "LDA": 43.4}, "r²SCAN+rVV10": {"tetragonal_minimum": "a distorted one, in which only 30% of the Hf and Zr that could have eight bonds keep them", "anions'_mean_travel_against_the_cations_A": 0.526, "effective_charge_of_an_anion_over_that_travel_e": -1.94, "images": {"charge_switched_uC_per_cm2": [0.0, 3.6, 8.1, 16.3, 25.9, 32.4, 41.8, 47.0, 55.9, 65.3, 73.7, 81.3, 88.6, 93.0, 95.5], "energy_meV_per_formula_unit": [0.0, 15.7, 26.1, 35.8, 43.1, 37.5, 25.2, 34.7, 49.3, 65.4, 71.3, 65.2, 56.2, 58.7, 47.9], "largest_force_left_eV_per_A": 0.07}}, "top": {"r²SCAN+rVV10": {"a_b_c_A": [5.221, 5.096, 5.102], "volume_per_cation_site_A3": 33.94, "by_element": {"La": {"coordination": 7.6, "bond_A": 2.414, "bader_charge_e": 2.15}, "Hf": {"coordination": 6.3, "bond_A": 2.125, "bader_charge_e": 2.73}, "O": {"coordination": 3.2, "bond_A": 2.133, "bader_charge_e": -1.37}}, "mean_anion_shifts_from_fluorite_A": {"tetragonal_along_a": 0.273, "polar_along_c": -0.12, "antipolar_along_c": -0.08}}, "gap_eV": {"r²SCAN+rVV10": 4.66, "HSE06": 5.81}}}, "with the layers changing roles": {"motion": "The spacer layers turn polar as the polar ones turn into spacers. Halfway is the Pbcn structure, or the tetragonal one where the antipolar shift vanishes.", "barrier_meV_per_formula_unit": {"r²SCAN+rVV10": 83.0, "r²SCAN": 59.6, "PBEsol": 79.2, "HSE06": 48.8, "r²SCAN+rVV10 in VASP": 90.8}, "HSE06_along_the_band": {"about": "The r²SCAN+rVV10 top is image 8, where the start is 0. HSE06 was run on each inner image whose r²SCAN+rVV10 energy over the start is positive and exceeds 80% of HSE06's at that top, and its highest counts as its top. Its own path wasn't relaxed.", "energy_by_image_meV_per_formula_unit": {"2": 25.4, "3": 36.4, "4": 30.7, "5": 21.9, "6": 21.1, "7": 32.3, "8": 45.5, "9": 48.8, "10": 41.8, "11": 28.0}}, "another_way": "In r²SCAN+rVV10 this band keeps an antipolar shift halfway, as the Pbcn structure does. A second band to the same state, begun by the tetragonal structure, has a barrier of 70.4 meV per formula unit. So this route's other values aren't for the lowest way to that state.", "polarisation_uC_per_cm2": {"r²SCAN+rVV10": 47.3, "r²SCAN": 44.5, "PBEsol": 47.2, "LDA": 49.7}, "steepest_slope_as_a_field_there_and_back_MV_per_cm": {"r²SCAN+rVV10": [15.1, 10.8], "r²SCAN": [11.5, 8.4], "PBEsol": [14.4, 10.4]}, "reversed_state's_energy_meV_per_formula_unit": {"r²SCAN+rVV10": 30.7, "r²SCAN": 28.2, "PBEsol": 27.7, "LDA": 30.4}, "no_field": "In LDA the band takes another way, or is too irregular for one.", "antipolar_shift_near_halfway_A": {"r²SCAN+rVV10": 0.33, "r²SCAN": 0.36, "PBEsol": 0.32, "LDA": 0.04}, "r²SCAN+rVV10": {"anions'_mean_travel_against_the_cations_A": 0.522, "effective_charge_of_an_anion_over_that_travel_e": -1.94, "images": {"charge_switched_uC_per_cm2": [0.0, 9.5, 19.5, 28.9, 37.2, 42.1, 47.0, 51.6, 58.4, 66.2, 75.0, 85.3, 94.5], "energy_meV_per_formula_unit": [0.0, 13.9, 44.9, 67.9, 74.3, 73.0, 73.7, 79.0, 83.0, 78.3, 62.3, 39.7, 30.7], "largest_force_left_eV_per_A": 0.06}}, "top": {"r²SCAN+rVV10": {"a_b_c_A": [5.492, 5.038, 5.142], "volume_per_cation_site_A3": 35.57, "by_element": {"La": {"coordination": 6.4, "bond_A": 2.392, "bader_charge_e": 2.15}, "Hf": {"coordination": 5.8, "bond_A": 2.088, "bader_charge_e": 2.73}, "O": {"coordination": 2.9, "bond_A": 2.096, "bader_charge_e": -1.37}}, "mean_anion_shifts_from_fluorite_A": {"tetragonal_along_a": 0.447, "polar_along_c": -0.05, "antipolar_along_c": 0.295}}, "gap_eV": {"r²SCAN+rVV10": 4.12, "HSE06": 5.2}}}, "across the cation planes": {"motion": "The threefold oxygens go on through a plane of cations, by the Pbcm structure. That moves charge the opposite way to the other two routes.", "barrier_meV_per_formula_unit": {"r²SCAN+rVV10": 153.4, "r²SCAN": 164.4, "PBEsol": 153.2, "LDA": 150.8, "HSE06": 179.6, "r²SCAN+rVV10 in VASP": 156.9}, "polarisation_uC_per_cm2": {"r²SCAN+rVV10": 66.2, "r²SCAN": 67.7, "PBEsol": 66.5, "LDA": 66.2}, "steepest_slope_as_a_field_there_and_back_MV_per_cm": {"r²SCAN+rVV10": [18.0, 17.4], "r²SCAN": [18.5, 18.2], "PBEsol": [17.9, 17.8], "LDA": [18.9, 18.2]}, "reversed_state's_energy_meV_per_formula_unit": {"r²SCAN+rVV10": 6.0, "r²SCAN": 6.3, "PBEsol": 5.3, "LDA": 5.1}, "r²SCAN+rVV10": {"anions'_mean_travel_against_the_cations_A": 0.694, "effective_charge_of_an_anion_over_that_travel_e": -2.05, "images": {"charge_switched_uC_per_cm2": [0.0, 7.6, 17.7, 31.0, 47.7, 67.2, 85.2, 101.2, 114.8, 125.2, 132.5], "energy_meV_per_formula_unit": [0.0, 10.5, 46.7, 91.8, 134.5, 153.4, 136.4, 94.8, 46.4, 14.8, 6.0], "largest_force_left_eV_per_A": 0.06}}, "top": {"r²SCAN+rVV10": {"a_b_c_A": [5.289, 4.991, 5.019], "volume_per_cation_site_A3": 33.13, "by_element": {"La": {"coordination": 6.6, "bond_A": 2.413, "bader_charge_e": 2.13}, "Hf": {"coordination": 6.2, "bond_A": 2.115, "bader_charge_e": 2.71}, "O": {"coordination": 3.0, "bond_A": 2.111, "bader_charge_e": -1.36}}, "mean_anion_shifts_from_fluorite_A": {"tetragonal_along_a": 0.353, "polar_along_c": 0.622, "antipolar_along_c": 0.621}}, "gap_eV": {"r²SCAN+rVV10": 3.95, "HSE06": 4.98}}}}, "easiest_uniform_route": {"r²SCAN+rVV10": "with the layers changing roles or by the tetragonal structure (within 2 meV)", "r²SCAN": "with the layers changing roles", "note": "r²SCAN+rVV10 counts the second band with the layers changing roles. The other methods have only the first bands."}, "lowest_free_path_found": {"search": "PET-MAD relaxed 14 paths, towards 3 reversed states. The one that was kept, by its r²SCAN+rVV10 top, began as the route across the cation planes, taken by single rows of oxygen. It has 7 high summits in PET-MAD, of which r²SCAN+rVV10 refined 1. No path began from the second, lower band with the layers changing roles, which might have led to a lower one.", "barrier_meV_per_formula_unit": {"r²SCAN+rVV10": 43.8, "r²SCAN": 49.4, "PBEsol": 44.7, "LDA": 42.6, "r²SCAN+rVV10 in VASP": 44.0}, "PET-MAD": {"deepest_well_on_the_way_under_both_polar_states_meV_per_formula_unit": 8}, "r²SCAN+rVV10": {"barrier_eV_per_cell": 1.4, "barrier_over_the_lowest_uniform_one": 0.62, "rows_of_oxygen_at_the_top": {"under a fifth of the way": 5, "on their way": 2, "over four fifths of the way": 1}}, "top": {"r²SCAN+rVV10": {"a_b_c_A": [5.247, 5.017, 5.08], "volume_per_cation_site_A3": 33.44, "by_element": {"La": {"coordination": 6.2, "bond_A": 2.389, "bader_charge_e": 2.13}, "Hf": {"coordination": 6.6, "bond_A": 2.129, "bader_charge_e": 2.72}, "O": {"coordination": 3.3, "bond_A": 2.131, "bader_charge_e": -1.36}}, "mean_anion_shifts_from_fluorite_A": {"tetragonal_along_a": 0.348, "polar_along_c": 0.48, "antipolar_along_c": 0.485}}, "gap_eV": {"r²SCAN+rVV10": 4.12, "HSE06": 5.19}}}, "changes": {"from": "HfO2, stress-free", "the barrier to uniform reversal by the tetragonal structure, in meV per formula unit": {"r²SCAN+rVV10": -14.2, "r²SCAN": -16.4, "PBEsol": -16.8, "LDA": -15.2, "HSE06": -18.1, "methods_agree_on_the_sign": "yes"}, "the barrier to uniform reversal with the layers changing roles, in meV per formula unit": {"r²SCAN+rVV10": -9.8, "r²SCAN": -5.9, "PBEsol": -11.1, "HSE06": -3.2, "methods_agree_on_the_sign": "yes among these, but there is no value in LDA"}, "the barrier to uniform reversal across the cation planes, in meV per formula unit": {"r²SCAN+rVV10": -14.3, "r²SCAN": -17.6, "PBEsol": -17.3, "LDA": -15.4, "HSE06": -20.5, "methods_agree_on_the_sign": "yes"}, "the barrier on the lowest free path found, in meV per formula unit": {"r²SCAN+rVV10": -17.1, "r²SCAN": -16.0, "PBEsol": -15.3, "LDA": -17.1, "methods_agree_on_the_sign": "yes"}, "the polarisation that reverses by the tetragonal structure, in μC/cm²": {"r²SCAN+rVV10": -6.1, "r²SCAN": -6.2, "PBEsol": -6.4, "LDA": -6.7, "methods_agree_on_the_sign": "yes"}, "the polarisation that reverses across the cation planes, in μC/cm²": {"r²SCAN+rVV10": -2.0, "r²SCAN": -1.6, "PBEsol": -1.2, "LDA": -1.2, "methods_agree_on_the_sign": "yes"}}, "r²SCAN+rVV10_structure_at_the_top_by_the_tetragonal_structure": {"cell_A": [[10.443, 0.0, 0.0], [0.0, 10.193, 0.0], [0.0, 0.0, 10.205]], "fractional_positions": {"La": "0.9954 0.0005 0.0219; 0.2579 0.4920 0.2660", "Hf": "0.9929 0.9976 0.5235; 0.0089 0.2434 0.2814; 0.0008 0.2553 0.7761; 0.9924 0.5123 0.0286; 0.9935 0.5024 0.5272; 0.0141 0.7468 0.2793; 0.0055 0.7456 0.7726; 0.2488 0.9943 0.2824; 0.2603 0.0092 0.7802; 0.2339 0.2499 0.0196; 0.2431 0.2438 0.5306; 0.2491 0.5069 0.7818; 0.2571 0.7670 0.0273; 0.2442 0.7395 0.5282; 0.5117 0.9949 0.0024; 0.4900 0.0051 0.5230; 0.5139 0.2557 0.2832; 0.4936 0.2631 0.7805; 0.5103 0.5125 0.0190; 0.4966 0.5026 0.5323; 0.5156 0.7424 0.2828; 0.4962 0.7479 0.7665; 0.7553 0.0075 0.2753; 0.7572 0.0119 0.7667; 0.7409 0.2549 0.0282; 0.7481 0.2454 0.5280; 0.7627 0.5052 0.2786; 0.7613 0.5059 0.7815; 0.7344 0.7545 0.0246; 0.7385 0.7419 0.5281", "O": "0.1534 0.1282 0.1590; 0.1032 0.1070 0.3975; 0.1506 0.1038 0.6420; 0.1196 0.1308 0.8858; 0.0900 0.3659 0.1331; 0.1495 0.3470 0.3952; 0.0893 0.3576 0.6334; 0.1516 0.3700 0.8854; 0.1439 0.6267 0.1207; 0.1044 0.6166 0.3988; 0.1466 0.6059 0.6396; 0.0957 0.6096 0.8803; 0.1196 0.8630 0.1543; 0.1655 0.8577 0.3922; 0.0804 0.8483 0.6234; 0.1563 0.8629 0.8808; 0.3608 0.2962 0.1603; 0.3546 0.1277 0.4007; 0.4005 0.1234 0.6638; 0.3626 0.1280 0.9199; 0.4162 0.3757 0.4053; 0.3423 0.3726 0.6523; 0.3980 0.3892 0.9037; 0.4050 0.6415 0.1361; 0.3722 0.6415 0.4049; 0.3920 0.6226 0.6511; 0.3501 0.6372 0.8932; 0.3456 0.9330 0.1139; 0.4172 0.8927 0.3664; 0.3362 0.8825 0.6305; 0.4027 0.8828 0.8753; 0.6234 0.1199 0.1356; 0.6042 0.1042 0.3853; 0.6484 0.1050 0.6265; 0.6075 0.1306 0.8794; 0.5938 0.3758 0.1421; 0.6664 0.3537 0.3813; 0.5926 0.3569 0.6371; 0.6474 0.3837 0.8942; 0.6525 0.6203 0.1503; 0.6121 0.6047 0.4019; 0.6429 0.6126 0.6542; 0.6022 0.6348 0.8982; 0.5798 0.8544 0.1245; 0.6714 0.8474 0.3694; 0.5801 0.8513 0.6187; 0.6469 0.8826 0.8839; 0.8750 0.1504 0.1516; 0.8552 0.1342 0.3970; 0.9003 0.1329 0.6435; 0.8487 0.1451 0.8857; 0.8372 0.4002 0.1249; 0.9107 0.3896 0.3810; 0.8415 0.3846 0.6380; 0.9053 0.3901 0.8838; 0.9000 0.6351 0.1621; 0.8589 0.6327 0.4100; 0.8918 0.6288 0.6572; 0.8501 0.6304 0.9124; 0.8250 0.8908 0.1241; 0.9205 0.9008 0.3565; 0.8285 0.8969 0.6039; 0.8918 0.8809 0.8516"}}, "notes_on_the_results": {"doubts": ["In LDA the band with the layers changing roles settled on another way than in r²SCAN+rVV10, so its top (63.7 meV per formula unit) isn't counted as this route's barrier."]}, "run_times": ["tighter r²SCAN+rVV10 relaxations of the phases in our DFT code, 15 runs (95 atoms): 59 to 396 s each on 8 vCPUs (AMD EPYC, Intel Xeon).", "one route's r²SCAN+rVV10 relaxations and elastic bands in our DFT code, with starts and steps from PET-MAD, 4 runs (95 atoms): 293 to 1,063 s each on 16 vCPUs (AMD EPYC).", "a search for paths with PET-MAD, and its r²SCAN+rVV10 saddles in our DFT code (95 atoms): 1,462 s on 8 vCPUs (AMD EPYC).", "a search for paths with PET-MAD, and its r²SCAN+rVV10 saddles in our DFT code (95 atoms): 1,750 s on 16 vCPUs (AMD EPYC).", "r²SCAN+rVV10 single points in our DFT code, with a search for lower electronic states and Bader charges (95 atoms): 696 s on 16 vCPUs (AMD EPYC).", "the phases, bands and saddle relaxed again in r²SCAN, in our DFT code, with steps from PET-MAD (95 atoms): 1,531 s on 8 vCPUs (AMD EPYC).", "tighter r²SCAN relaxations of the phases in our DFT code (95 atoms): 287 s on 8 vCPUs (AMD EPYC).", "r²SCAN single points in our DFT code, with a search for lower electronic states (95 atoms): 378 s on 16 vCPUs (AMD EPYC).", "the phases, bands and saddle relaxed again in PBEsol, in our DFT code, with steps from PET-MAD (95 atoms): 1,505 s on 8 vCPUs (AMD EPYC).", "tighter PBEsol relaxations of the phases in our DFT code (95 atoms): 481 s on 8 vCPUs (Intel Xeon).", "PBEsol single points in our DFT code, with a search for lower electronic states (95 atoms): 136 s on 16 vCPUs (AMD EPYC).", "the phases, bands and saddle relaxed again in LDA, in our DFT code, with steps from PET-MAD (95 atoms): 1,988 s on 8 vCPUs (AMD EPYC).", "tighter LDA relaxations of the phases in our DFT code (95 atoms): 143 s on 8 vCPUs (AMD EPYC).", "LDA single points in our DFT code, with a search for lower electronic states (95 atoms): 91 s on 16 vCPUs (AMD EPYC).", "HSE06 single points in our DFT code, with a search for lower electronic states (95 atoms): 82 s on one H200.", "r²SCAN+rVV10 single points in our DFT code, with a search for lower electronic states and Berry phases (95 atoms): 954 s on 16 vCPUs (AMD EPYC).", "r²SCAN single points in our DFT code, with a search for lower electronic states and Berry phases (95 atoms): 1,508 s on 16 vCPUs (AMD EPYC).", "PBEsol single points in our DFT code, with a search for lower electronic states and Berry phases (95 atoms): 372 s on 16 vCPUs (AMD EPYC).", "LDA single points in our DFT code, with a search for lower electronic states and Berry phases (95 atoms): 409 s on 16 vCPUs (AMD EPYC).", "r²SCAN+rVV10 single points in our DFT code, with a search for lower electronic states, 2 runs (95 atoms): 197 to 232 s each on 8 vCPUs (AMD EPYC).", "one route's r²SCAN+rVV10 relaxations and elastic bands in our DFT code, with starts and steps from PET-MAD (95 atoms): 1,545 s on 8 vCPUs (Intel Xeon).", "r²SCAN+rVV10 single points in our DFT code, with a search for lower electronic states (95 atoms): 87 s on 16 vCPUs (AMD EPYC).", "HSE06 single points in our DFT code, with a search for lower electronic states (95 atoms): 90 s on one H100."]}